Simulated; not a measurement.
{"step": "Mo(CO)6* → Mo(CO)5* + CO*", "covered_by": "O*, 18 in the cell, or 10.8 a nm²", "face": "Mo(321)", "about": "Part of a network of reactions for the thermal atomic layer deposition of Mo on itself. The slab was cut from the crystal at rev-vdW-DF2's lattice (a = 3.149 Å), and is 8.2 Å thick, with its lowest 45% of atoms held. It has narrow (110) terraces, between close-packed steps. In rev-vdW-DF2's tests of this slab with Cl, CO and an adatom, a finer k-mesh than the energies' moved an energy of adsorption by up to 0.02 eV (0.9%), a wider cell (where the site was the same) by 0.010 eV (0.5%), and more held layers by 0.007 eV (0.4%), where the percentages are of those energies' mean size.", "method": "Plane-wave PAW DFT in our DFT code. rev-vdW-DF2 made the structures and vibrations, from starts that learned potentials proposed, and r²SCAN+rVV10, optB88-vdW and RPBE are single points on those structures. optB88-vdW is close kin to rev-vdW-DF2, so their agreement shows little. RPBE has no dispersion, so it binds large fragments too weakly, to the slab and to each other. A star marks what is adsorbed. Energies are electronic, with no zero-point energy unless they say so. PET-MAD ran with D3 dispersion. The slab is Mo99, with its lowest 45 atoms held, in a cell of 1.67 nm² by 25 Å, with a dipole correction. Its k-mesh is 2×2 shifted for structures and 2×2 shifted for energies, which are extrapolated from a Gaussian smearing of 0.2 eV. Each energy had a search for lower electronic states. rev-vdW-DF2's also tested for a magnet, and the other methods have spin only where it found one. In a bond or a structure the slab's atoms are marked (s) and the layer's (l), and z is from the slab's highest atom under the layer alone. Atoms count as bonded within 1.22 times the sum of their covalent radii plus 0.1 Å, and hollows of different stacking aren't told apart. Wavenumbers are with the slab held still, so by the reduced mass the stretch of a bond to one of its atoms is too low, by up to about half where that atom is much the lighter. The layer is held still too, so the stretch of a heavy atom's bond to one of its light atoms can be several times too low. The layer's copies are spectators, and whatever the equation names is added to them. Every structure has that same count, which stay whole on the slab but are arranged anew, and its energy is taken against the layer alone, as its own search arranged it, which needn't be the lowest way. What is added can squeeze the spectators into the rest of a small cell, which can cost more than on a wide face at this coverage. Only a metal atom that is added, bare or in a complex, may bond to spectators, and not if one of its ligands is their like. Any other bond to one counts as another species, and so as another step. Whether such a layer would form, or last at a process's temperature, isn't tested here. Each reactant and product is at its lowest found, in a cell of its own with the whole layer. But Mo(CO)6* was sought by landing the free molecule, so a lower form may lie behind a barrier. A path may pass through such a form, and the values still count from the given one.", "the_layer_alone_in_rev-vdW-DF2": {"copies_by_their_bonds": {"O to 3 Mo": 18}}, "search": "The learned potential PET-MAD began 18 scans and 40 guesses with the bonds half made, tried tops in 64 further arrangements of the spectators, and refined the lowest. A further search put DFT's top on the clean face among the spectators. DFT tried only the lowest few paths, and a lower one may exist. Moves between sites, of the spectators too, are taken to be faster than the step.", "known_errors": ["Against 15 barriers of small molecules on Ru, Rh, Ir and NiAl, derived from measurements (three are those of functionals that match molecular beams, one of them RPBE), the mean absolute error was 0.41 eV (46% of the mean size) in rev-vdW-DF2, 0.50 (55%) in r²SCAN+rVV10, 0.35 (39%) in optB88-vdW and 0.16 (18%) in RPBE. On average rev-vdW-DF2 put the 7 from the gas 0.56 eV (77%) too low, the 5 splittings on the surface 0.29 eV (31%) too low and the 3 recombinations 0.28 eV (22%) too high. In rev-vdW-DF2, 29 differences between them of over 0.2 eV (0.87 on average) were 58% off, and 86% had the right sign. So rev-vdW-DF2 missed our pass mark (0.2 eV and 25%, with differences under 50% off and 85% right in sign). RPBE met it. Trends between faces are barely tested. No measured case had a halogen, a precursor or a large ligand, or was on Mo or a silicide.", "In all 26 whole reactions that were checked against tabulated enthalpies (of metal halides, carbonyls and RuO₄), all four methods put the way from the gaseous precursor to the film too far uphill, by a mean 1.6 to 1.9 eV a molecule (47% to 57% of the mean size). Their spread doesn't show this error, and how it's shared among the steps is unknown.", "That check is of clean faces. Among spectators only two values were checked, water's binding among O on Ru and CO's barrier to burning among O on Rh (with 0.44 of a layer, against the measured 0.5), and the mean absolute error was 0.18 eV (20% of the mean size) in rev-vdW-DF2, 0.33 (37%) in r²SCAN+rVV10, 0.18 (21%) in optB88-vdW and 0.27 (30%) in RPBE. These are too few for a pass.", "A lower arrangement may exist. A fragment that is no step's reactant has seldom had such a start.", "Of 161 random states and tops on covered faces, a search twice as long from another seed found one lower by over 0.1 eV for 29 (18%), by 1.12 eV at most, and only a higher one for 25. It found one for 1 of the 2 that had none.", "In 14 random cases with no spin in the narrower cells, VASP's r²SCAN+rVV10 gave the saddles' heights over their two ends within 0.008 eV of this program's on average (1.0% of their mean size), and 0.04 eV at worst."], "outcome": "The top is a saddle that was converged on DFT's forces, with a negative curvature along its mode. DFT relaxations from its two sides gave the structures before and after it. Those could stop at 0.05 eV/Å, so either may be a shelf and no true minimum.", "top_above_the_reactants_eV": {"covered": {"rev-vdW-DF2": 0.19, "r²SCAN+rVV10": 0.02, "optB88-vdW": 0.66, "RPBE": 2.61, "range": "2.59 eV, 298% of their mean size (0.64 eV without RPBE)"}, "clean": {"rev-vdW-DF2": 0.02, "r²SCAN+rVV10": -0.01, "optB88-vdW": 0.02, "RPBE": 0.01}}, "top_above_the_free_molecule_eV": {"covered": {"rev-vdW-DF2": -0.29, "r²SCAN+rVV10": -0.63, "optB88-vdW": -0.01, "RPBE": 2.88, "range": "3.51 eV, 369% of their mean size (0.62 eV without RPBE)", "signs": "differ, but only by RPBE's"}, "clean": {"rev-vdW-DF2": -5.33, "r²SCAN+rVV10": -5.97, "optB88-vdW": -4.92, "RPBE": -2.39}}, "rise_of_the_top_from_the_clean_face_eV": {"rev-vdW-DF2": 5.04, "r²SCAN+rVV10": 5.34, "optB88-vdW": 4.91, "RPBE": 5.27, "range": "0.43 eV, 8% of their mean size (0.43 eV without RPBE)", "signs": "agree"}, "rates": {"about": "By transition-state theory, at kT/h over the highest in free energy of the top and the two sides, with no tunnelling, diffusion or count of equivalent paths. Where two fragments meet, a constant is per site, and is to be multiplied by both coverages. The adsorbate's atoms vibrate harmonically on a rigid slab, with imaginary modes and those under 50 cm⁻¹ raised to that, which understates the entropy of what is loosely bound. They leave out the layer's own vibrations and the entropy of its arrangements. The products apart have no energy here, so no rise to them is counted.", "°C": [200, 300, 400], "forward": {"rev-vdW-DF2_zero_point_change_to_the_top_eV": -0.13, "rev-vdW-DF2_prefactor_over_the_top_at_300_°C_per_s": "5.6e+08", "log10_rate_constant_per_s": {"rev-vdW-DF2": [8.2, 8.2, 8.3], "r²SCAN+rVV10": [10.0, 9.7, 9.5], "optB88-vdW": [3.1, 4.1, 4.8], "RPBE": [-17.6, -13.1, -9.8], "range": [27.6, 22.8, 19.3], "range_without_RPBE": [6.9, 5.6, 4.7]}}, "from_the_gas": {"about": "Of an ideal gas that is trapped at every collision, and then either leaves or takes this step, on 15 sites a nm². It assumes a free way to where the path begins, which may be a ready hole in the layer, so the real chance may be orders of magnitude lower.", "collisions_per_site_and_s_at_10_Pa": [5000.0, 4500.0, 4200.0], "log10_chance_per_collision_if_the_way_in_is_free": {"rev-vdW-DF2": [-4.1, -4.8, -5.2], "r²SCAN+rVV10": [-0.6, -1.8, -2.6], "optB88-vdW": [-7.1, -7.2, -7.2], "RPBE": [-37.9, -32.6, -28.9], "range": [37.3, 30.8, 26.3], "range_without_RPBE": [6.5, 5.4, 4.6]}}}, "in_rev-vdW-DF2": {"apart": {"Mo(CO)6*": "no bond to the slab"}, "along_the_path": {"before": {"eV_against_the_top_on_the_structures_mesh": 0.0, "parting_Mo1–C10_Å": 2.56, "bonded": "Mo to 6 Mo; C to 3 Mo (×2); O to 1 Mo; C to 4 Mo; O to 3 Mo; C to 2 Mo; O to 2 Mo"}, "top": {"eV_against_the_top_on_the_structures_mesh": 0.0, "parting_Mo1–C10_Å": 2.71, "bonded": "Mo to 6 Mo; C to 3 Mo (×2); O to 1 Mo (×2); C to 4 Mo; O to 3 Mo; C to 2 Mo"}, "after": {"eV_against_the_top_on_the_structures_mesh": -0.73, "parting_Mo1–C10_Å": 3.79, "bonded": "Mo to 6 Mo; C to 3 Mo; O to 1 Mo (×2); C to 4 Mo (×2); O to 3 Mo; C to 2 Mo"}}, "at_the_top": {"bonds_to_the_slab_Å": {"Mo1–Mo(s)": [2.81, 2.98, 2.98, 3.0, 3.13, 3.35], "C2–Mo(s)": [2.19, 2.25, 2.46], "O3–Mo(s)": [2.12], "C4–Mo(s)": [2.19, 2.21, 2.23, 2.28], "O5–Mo(s)": [2.16, 2.22, 2.35], "C8–Mo(s)": [2.21, 2.46], "C10–Mo(s)": [1.99, 2.23, 2.36], "O11–Mo(s)": [2.23]}, "own_bonds_Å": {"Mo1–C2": 2.14, "C2–O3": 1.27, "Mo1–C4": 2.22, "C4–O5": 1.43, "Mo1–C6": 2.02, "C6–O7": 1.14, "Mo1–C8": 2.23, "C8–O9": 1.19, "C10–O11": 1.27, "Mo1–C12": 2.07, "C12–O13": 1.14}, "bader_charge_e": -3.16, "bader_charges_e": {"Mo1": 1.14, "C2": 0.1, "O3": -1.06, "C4": -0.51, "O5": -1.01, "C6": 0.95, "O7": -1.06, "C8": 0.49, "O9": -1.03, "C10": 0.02, "O11": -1.09, "C12": 0.94, "O13": -1.06}, "work_function_eV": {"the_layer_alone": 5.27, "with_it": 6.08}, "wavenumbers_cm-1": "18i 62 66 75 90 100 108 126 144 172 222 231 250 267 294 315 332 346 356 363 365 378 396 399 416 427 440 469 472 484 503 526 540 793 1327 1341 1746 2028 2050", "to_the_nearest_spectators_Å": ["O3–O(l) 2.53", "O5–O(l) 2.65", "C2–O(l) 2.77"], "structure_Å": "Mo1 0.00 0.00 0.95; C2 -1.16 1.80 0.88; O3 -1.80 2.49 1.73; C4 -1.62 -1.13 -0.07; O5 -2.21 -2.28 0.54; C6 -1.30 -0.40 2.44; O7 -2.03 -0.63 3.28; C8 0.88 -1.85 1.82; O9 0.93 -2.43 2.86; C10 2.64 0.30 0.42; O11 3.35 0.08 1.46; C12 0.91 1.12 2.43; O13 1.29 1.76 3.30; Mo(s) -0.18 -0.77 -1.75; Mo(s) 2.20 0.65 -1.49; Mo(s) -2.28 0.85 -0.81; Mo(s) 0.05 2.36 -0.86; Mo(s) -0.25 -2.95 -0.08; Mo(s) 2.15 -1.83 0.01; Mo(s) -2.20 3.92 0.22; Mo(s) -2.70 -2.03 -1.75; Mo(s) -2.63 -4.40 0.01; Mo(s) 4.80 -0.45 -0.15; O(l) -1.24 4.95 1.47; O(l) -4.65 -2.01 -0.45; O(l) 1.01 3.48 0.57"}}, "notes": ["Mo(CO)6* is bound differently on the clean face (Mo to 5 Mo; C to 3 Mo (×2); O to 2 Mo (×3); C to 4 Mo; C to 2 Mo), so the two faces' values are of unlike states.", "In RPBE the reactant lies above the free molecule at this structure, so barriers and rates from that state mean little there."], "doubts": ["The barrier to getting through the layer from the gas has no estimate here, and may be what limits this step.", "Some of these results are doubtful; see the notes after them."], "notes_on_the_results": {"doubts": ["In rev-vdW-DF2 1 of 5 starts of Mo(CO)6* didn't stay as they were. The lowest of those became Mo(CO)5* + CO*, 0.87 eV above the given state, which may be short-lived.", "In rev-vdW-DF2 2 of 4 starts of Mo(CO)6* on the clean face didn't stay as they were. The lowest of those became Mo(CO)4* + 2 CO*, 1.09 eV below the given state, which may be short-lived."]}, "run_times": ["a search for a fragment's layers with the learned potential PET-MAD (139 atoms): 3,742 s on 16 vCPUs (AMD EPYC).", "anneals by molecular dynamics, and relaxations with a learned potential, and not DFT (117 atoms): 138 s on one shared H100.", "relaxations with a learned potential, and not DFT (117 atoms): 1 s on one shared H100.", "rev-vdW-DF2 relaxation of a slab in our DFT code, 5 runs (117 atoms): 170 to 603 s each on 16 vCPUs (AMD EPYC, Intel Xeon).", "rev-vdW-DF2 single point on a slab in our DFT code, with a search for lower electronic states, 3 runs (117 to 130 atoms): 55 to 709 s each on 16 vCPUs (AMD EPYC).", "a search for a fragment's poses with the learned potential PET-MAD (112 atoms): 2,072 s on 16 vCPUs (Intel Xeon).", "a search for a step's saddles with the learned potential PET-MAD, 3 runs (112 to 130 atoms): 1,397 to 1,717 s each on 16 vCPUs (AMD EPYC, Intel Xeon).", "a search for a fragment's poses among spectators with the learned potential PET-MAD (130 atoms): 1,388 s on 16 vCPUs (AMD EPYC).", "rev-vdW-DF2 search for a saddle and its ends in our DFT code, with the learned potential PET-MAD choosing the steps, 3 runs (130 atoms): 353 to 6,912 s each on 16 vCPUs (AMD EPYC, Intel Xeon).", "r²SCAN+rVV10 single point on a slab in our DFT code, with a search for lower electronic states, 2 runs (117 to 130 atoms): 299 to 660 s each on 16 vCPUs (AMD EPYC, Intel Xeon).", "optB88-vdW single point on a slab in our DFT code, with a search for lower electronic states, 2 runs (117 to 130 atoms): 70 to 100 s each on 16 vCPUs (AMD EPYC).", "RPBE single point on a slab in our DFT code, with a search for lower electronic states, 2 runs (117 to 130 atoms): 59 to 73 s each on 16 vCPUs (AMD EPYC).", "rev-vdW-DF2 force constants of an adsorbate by finite differences in our DFT code, 3 runs (130 atoms): 1,772 to 2,284 s each on 16 vCPUs (AMD EPYC, Intel Xeon)."]}